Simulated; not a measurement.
{"formula": "Na5Zr2F13", "space_group": "C2/m", "property": "Seebeck coefficient against doping and temperature", "of": {"carriers": "electrons"}, "method": {"name": "Boltzmann equation at a constant relaxation time, on HSE06's bands with spin–orbit coupling, as our own script fitted them to its levels and r²SCAN's", "program": "The DFT code and BoltzTraP2 26.3.1", "known_error": "In our only tests with gaps over 1 eV in r²SCAN, on three oxides and TiCoSb, whose gaps reach 2.2 eV, it fell short of all 14 measured coefficients, typically by a third. Our checks add no k-points between the lines that a note describes, so a value can occasionally be off by several times what they show, above all where many bands cross near an edge, as in a supercell."}, "notes": ["Each mass is that of one parabolic band with as many electrons and the same conductivity or Seebeck coefficient.", "While one sign of carrier conducts, the coefficient depends on how the relaxation time changes with energy, and not on its length. The second set of values has scattering in proportion to the density of states, which in doped crystals missed measurements by more, nearly always falling short, and sometimes had the wrong sign.", "Doping only moves the Fermi level in the static crystal's bands, which is crude at 10²¹ per cm³. Phonon drag and polarons are left out, and whether the crystal can be so doped or so heated isn't calculated.", "The remaining notes are on the crystal's structure and ground state.", "The gap of a halide in r²SCAN is typically 25 to 35% too narrow, by our tests."], "caution": "Some of these results are doubtful; see the notes after them.", "values": {"net_doping_per_cm3": [1e+18, 1e+19, 1e+20, 1e+21], "seebeck_coefficient_microvolt_per_K": {"300 K": [-717, -518, -321, -131], "600 K": [-773, -574, -376, -177], "900 K": [-803, -604, -406, -207]}, "seebeck_coefficient_with_scattering_by_density_of_states_microvolt_per_K": {"300 K": [-672, -474, -280, -103], "600 K": [-744, -546, -348, -152], "900 K": [-784, -586, -388, -190]}, "seebeck_coefficient_by_axis_microvolt_per_K": {"best conducting": {"300 K": [-727, -529, -332, -140], "600 K": [-778, -580, -381, -181], "900 K": [-805, -606, -408, -207]}, "second": {"300 K": [-699, -500, -302, -104], "600 K": [-756, -557, -359, -162], "900 K": [-795, -597, -399, -202]}, "third": {"300 K": [-640, -442, -246, -74], "600 K": [-744, -545, -349, -168], "900 K": [-810, -612, -415, -226]}}, "conductivity_over_relaxation_time_1e18_per_ohm_m_s": {"300 K": [0.0056, 0.055, 0.55, 4.9], "600 K": [0.004, 0.04, 0.39, 3.6], "900 K": [0.0028, 0.028, 0.28, 2.6]}, "conductivity_over_relaxation_time_by_axis_1e18_per_ohm_m_s": {"best conducting": {"300 K": [0.012, 0.12, 1.2, 11], "600 K": [0.0091, 0.091, 0.91, 8.4], "900 K": [0.0066, 0.066, 0.65, 6.0]}, "second": {"300 K": [0.0041, 0.041, 0.4, 3.3], "600 K": [0.0025, 0.025, 0.25, 2.1], "900 K": [0.0017, 0.017, 0.17, 1.5]}, "third": {"300 K": [0.00065, 0.0065, 0.059, 0.32], "600 K": [0.0003, 0.003, 0.029, 0.23], "900 K": [0.0002, 0.002, 0.02, 0.18]}}, "fermi_level_above_the_conduction_band_bottom_eV": {"300 K": [-0.15, -0.09, -0.03, 0.04], "600 K": [-0.37, -0.25, -0.13, 0.01], "900 K": [-0.6, -0.42, -0.24, -0.05]}, "conductivity_mass_in_electron_masses": {"300 K": [5.1, 5.1, 5.1, 5.7], "600 K": [7.1, 7.1, 7.2, 7.9], "900 K": [10, 10, 10, 11]}, "seebeck_mass_in_electron_masses": {"300 K": [5.6, 5.6, 5.6, 5.1], "600 K": [4.3, 4.3, 4.3, 3.9], "900 K": [3.7, 3.7, 3.6, 3.4]}, "highest_power_factor_over_relaxation_time_1e10_W_per_m_K2_s": {"300 K": 9.2, "600 K": 11, "900 K": 11}, "doping_at_that_power_factor_per_cm3": {"300 K": 6e+20, "600 K": 8e+20, "900 K": 1e+21}, "seebeck_coefficient_at_that_power_factor_microvolt_per_K": {"300 K": -174, "600 K": -194, "900 K": -207}, "gap_of_these_bands_eV": 8.59}, "structure": {"cell": {"a": 11.559, "b": 5.485, "c": 8.403, "beta": 97.22}, "sites": [["Na", "2a", 0, 0, 0], ["Na", "4i", 0.1642, 0, 0.4278], ["Na", "4i", 0.2778, 0, 0.8454], ["Zr", "4i", 0.4266, 0, 0.255], ["F", "2d", 0, 0.5, 0.5], ["F", "8j", 0.0623, 0.261, 0.249], ["F", "8j", 0.134, 0.2729, 0.9312], ["F", "8j", 0.1821, 0.2616, 0.6431]], "relaxed_in": "r²SCAN", "starting_structure": "a calculated one from the Materials Project"}, "ground_state": {"method": "r²SCAN", "program": "dft", "energy_above_hull_meV_per_atom": 0, "magnetic_order": "none"}, "notes_on_the_results": {"notes": ["The electrons are so heavy that they may hop rather than move in bands, which the calculation assumes.", "The bands are r²SCAN's, corrected by a fit to HSE06's own levels at 38 k-points. Near the edges the fit misses a point that is left out of it by about 2 meV, on average.", "The bands have a gap of 8.59 eV, against a gap of 7.03 eV in r²SCAN with spin–orbit coupling.", "Within 0.3 eV of their bottom, the conduction bands have minima at Γ (one valley), at Γ (one valley, 0.18 eV higher) and at the zone-boundary point k = (1, 0, −0.5) (one valley, 0.29 eV higher). Here k is in the reciprocal axes of the conventional cell. Valleys with a barrier of under 15 meV between them count as one. Where two bands cross, the interpolation can make the crossing look like a valley.", "The sums count the calculated bands' states within 1.2 eV of the band edges, with BoltzTraP2's limit on the Fermi function's argument (fd._FD_XMAX) set to 60. For the second set, our script finds the mean squared velocity at each energy in bins of 0.005 meV, on up to eight randomly shifted k-meshes.", "BoltzTraP2 interpolated the bands from 351 k-points that symmetry leaves distinct, and misses further points near the edges by about 1 meV. The crystal's lattice planes lie up to 8.3 Å apart, so each k-point near a band edge was put on a line of 12 across the zone, at right angles to those planes. As a check, the sums were repeated with lines of half as many, and with a Fourier series that is smoother from one line to the next, each time with other random shifts. That changes the given tables of Seebeck coefficients and conductivities by 1% or less, with a coefficient's size taken as at least 86 μV/K and at most 500.", "The values without an axis are for grains of all orientations side by side. In so low a symmetry the axes are the conductivity's principal ones, which are found anew at each doping and temperature. It can conduct under 5% as well along the third as it does at best, so the coefficient there is of little use.", "The highest power factor is sought among the dopings of 10¹⁷ to 10²¹ per cm³ that give the coefficient the carriers' own sign, and leave the Fermi level within 0.5 eV of the gap. At 900 K it is still rising at one of those limits.", "The remaining notes are on the crystal's structure and ground state.", "Learned potentials relaxed some other structures of this formula and put them higher, and DFT didn't calculate them, so one may still be lower."]}, "run_times": {"this_property": ["r²SCAN+SOC single point with band energies, 5 runs (20 atoms, 36 k-points): from 9 s (bands at 3 k-points) to 25 s (bands at 51 k-points) on 16 vCPUs (AMD EPYC), summing to 94 s.", "Gaussian-process model of a hybrid's correction to the bands, 3 runs: 1 s each on 4 vCPUs (AMD EPYC), summing to 3 s.", "HSE06+SOC single point with band energies, 3 runs (20 atoms, 18 k-points, light settings): from 60 s (bands at 9 k-points) to 1.8 min (bands at 12 k-points) on 16 vCPUs (AMD EPYC), summing to 4.5 min.", "r²SCAN+SOC single point with band energies, 3 runs (20 atoms, 36 k-points): from 42 s (bands at 79 k-points) to 83 s (bands at 80 k-points) on 16 vCPUs (Intel Xeon), summing to 3.2 min.", "BoltzTraP2, band interpolation and Boltzmann transport, 3 runs (20 atoms, 23 bands): from 52 s (180 irreducible k-points) to 70 s (351 irreducible k-points) on 4 vCPUs (AMD EPYC), summing to 3.0 min.", "BoltzTraP2, band interpolation and search for valleys (20 atoms, 23 bands, 118 irreducible k-points): 4 s on 4 vCPUs (AMD EPYC).", "Together these used 2.7 vCPU-hours."]}}